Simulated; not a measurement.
{"formula": "Nd2W2O9", "space_group": "P2_1/c", "property": "electric field gradients and quadrupole couplings", "method": {"name": "r²SCAN", "program": "our DFT code", "known_error": "In our tests on 74 crystals, 83 quadrupole couplings of various elements lay typically 10% from the measured ones, and within 25% four times in five, though small ones can be far off."}, "notes": ["The gradients are for atoms at rest. Vzz is the tensor's principal value of largest size. A coupling is the size of eQVzz/h, for the isotope's tabulated quadrupole moment Q (Stone, IAEA, INDC(NDS)-0833, 2021). A site's number counts its element's sites in the structure's order.", "Spin–orbit coupling is left out, which can move the gradients at and beside W. In our tests it moved some heavy elements' by next to nothing, and Bi's in Bi₂Se₃ by over half.", "We haven't compared a gradient at W1 and W2 with measurement, so the known error doesn't cover it.", "Any hyperfine field from the 4f moments of Nd is left out.", "The remaining notes are on the crystal's structure and ground state.", "Nd is calculated as trivalent, with its 4f electrons held in the core, so their moment and levels are left out. Its PAW file is pslibrary's, regenerated with an added f projector that was set by agreement with VASP.", "The gap in r²SCAN is usually too narrow, but the 4f levels that are left out, above all Pr's and Tb's, can really lie inside a wide gap, and make the real one narrower still.", "The ground state's values with spin–orbit coupling are our DFT code's without it, plus the changes that VASP finds in r²SCAN, since our DFT code can't add it with our PAW files that hold 4f electrons in the core."], "caution": "Some of these results are doubtful; see the notes after them.", "structure": {"cell": {"a": 7.654, "b": 9.885, "c": 9.273, "beta": 107.41}, "sites": [["Nd", "4e", 0.2172, 0.046, 0.4277], ["Nd", "4e", 0.2723, 0.0539, 0.8456], ["W", "4e", 0.0751, 0.7251, 0.4638], ["W", "4e", 0.4295, 0.7472, 0.263], ["O", "4e", 0.0065, 0.0964, 0.1769], ["O", "4e", 0.0532, 0.1059, 0.6068], ["O", "4e", 0.0884, 0.2093, 0.9286], ["O", "4e", 0.2381, 0.6349, 0.1419], ["O", "4e", 0.2412, 0.6893, 0.8609], ["O", "4e", 0.2705, 0.6226, 0.5776], ["O", "4e", 0.4004, 0.2178, 0.3374], ["O", "4e", 0.4544, 0.0911, 0.658], ["O", "4e", 0.4887, 0.1203, 0.0947]], "relaxed_in": "r²SCAN", "starting_structure": "a measured one from the Crystallography Open Database"}, "values": {"sites": {"Nd1": {"Vzz_1e21_V_per_m2": null}, "Nd2": {"Vzz_1e21_V_per_m2": null}, "W1": {"Vzz_1e21_V_per_m2": 30.6, "asymmetry": 0.72}, "W2": {"Vzz_1e21_V_per_m2": 27.3, "asymmetry": 0.6}, "O1": {"Vzz_1e21_V_per_m2": -1.21, "asymmetry": 0.38, "Vzz_axis": "at 85° to its shortest bond (to W)", "isotope": "17O", "quadrupole_coupling_size_MHz": 0.75, "highest_NQR_line_MHz": 0.219}, "O2": {"Vzz_1e21_V_per_m2": 3.89, "asymmetry": 0.54, "Vzz_axis": "at 31° to its shortest bond (to W)", "isotope": "17O", "quadrupole_coupling_size_MHz": 2.41, "highest_NQR_line_MHz": 0.687}, "O3": {"Vzz_1e21_V_per_m2": 1.62, "asymmetry": 0.55, "Vzz_axis": "at 44° to its shortest bond (to W)", "isotope": "17O", "quadrupole_coupling_size_MHz": 1.01, "highest_NQR_line_MHz": 0.286}, "O4": {"Vzz_1e21_V_per_m2": -3.01, "asymmetry": 0.2, "Vzz_axis": "at 70° to its shortest bond (to W)", "isotope": "17O", "quadrupole_coupling_size_MHz": 1.86, "highest_NQR_line_MHz": 0.554}, "O5": {"Vzz_1e21_V_per_m2": 4.79, "asymmetry": 0.28, "Vzz_axis": "at 25° to its shortest bond (to W)", "isotope": "17O", "quadrupole_coupling_size_MHz": 2.96, "highest_NQR_line_MHz": 0.875}, "O6": {"Vzz_1e21_V_per_m2": -1.73, "asymmetry": 0.63, "Vzz_axis": "at 77° to its shortest bond (to W)", "isotope": "17O", "quadrupole_coupling_size_MHz": 1.07, "highest_NQR_line_MHz": 0.3}, "O7": {"Vzz_1e21_V_per_m2": -1.58, "asymmetry": 0.48, "Vzz_axis": "at 49° to its shortest bond (to W)", "isotope": "17O", "quadrupole_coupling_size_MHz": 0.977, "highest_NQR_line_MHz": 0.281}, "O8": {"Vzz_1e21_V_per_m2": 2.65, "asymmetry": 0.89, "Vzz_axis": "at 42° to its shortest bond (to W)", "isotope": "17O", "quadrupole_coupling_size_MHz": 1.64, "highest_NQR_line_MHz": 0.442}, "O9": {"Vzz_1e21_V_per_m2": -2.02, "asymmetry": 0.3, "Vzz_axis": "at 85° to its shortest bond (to W)", "isotope": "17O", "quadrupole_coupling_size_MHz": 1.25, "highest_NQR_line_MHz": 0.369}}}, "ground_state": {"method": "r²SCAN", "program": "our DFT code", "energy_above_hull_meV_per_atom": 0, "magnetic_order_without_4f_moments": "none"}, "notes_on_the_results": {"notes": ["In 10²¹ V/m², Vzz comes out as +12.1 (asymmetry 0.62) at Nd1 and +12.2 (asymmetry 0.31) at Nd2. That isn't given as a value, since the 4f electrons are frozen as a round shell, which leaves out their own gradient.", "By Löwdin's projections, O2's p orbital along the axis of Vzz holds 1.58 electrons, and the two across it 1.69 each on average; O4's p orbital along the axis of Vzz holds 1.71 electrons, and the two across it 1.63 each on average; O5's p orbital along the axis of Vzz holds 1.59 electrons, and the two across it 1.70 each on average. These counts move charge from anions to cations, so they compare only between sites with like neighbours, and to about 0.03 electron. In our tests an imbalance of under 0.2 electron followed the gradient poorly.", "Where the asymmetry is near 1, Vzz's sign and axis say little."]}, "run_times": {"this_property": ["Our DFT code, r²SCAN single point with electric field gradients (52 atoms, 60 k-points): 26 s on 16 vCPUs (AMD EPYC).", "Our DFT code, r²SCAN single point (52 atoms, 60 k-points): 62 s on 16 vCPUs (AMD EPYC).", "Together these used 23 vCPU-minutes."]}}